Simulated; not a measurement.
{"formula": "RhRuF6", "space_group": "P312", "property": "orbital make-up of the electronic states", "method": {"name": "r²SCAN, with Löwdin's projections of the states", "program": "our DFT code", "known_error": "In our tests on 61 crystals, our DFT code and VASP agreed within 0.05 eV on a centre and 1 point on a share nine times in ten, but another choice of orbitals often changes a share by 10 to 60% of itself, and typically moves a centre by 0.1 eV, or by 0.3 for an early metal's d and 0.7 for a metal's p."}, "notes": ["Our DFT code projects the states on free atoms' orbitals, made orthogonal by Löwdin's method, and our own script averages over energy, so counts and shares are approximate.", "A shell's centre is the mean energy of the middle 80% of its filled states, over all its element's atoms, and its marks are the means around their 10% and 90% points. Its count includes its share of the bonds, so a formally empty shell has one too.", "What a shell has below the lowest energy that is counted, as in the 2s bands of N, O and F, is left out, so its count can be short.", "Energies are from the valence-band top, and states are counted down to −12 eV. A shell may have gaps between its marks, so its centre is a mean and needn't be a level. Weight in a distant band can pull a mark far out, and the centre too.", "The shares of the highest filled and the lowest empty state are means over any states that are degenerate with them. Those within 0.3 eV can differ, since a flatter band nearby can outweigh that state.", "The rest of the states lies in shells that aren't named, such as most elements' outer s, or in no orbital, as between the atoms. Most metals' empty p shells aren't projected on, so their neighbours' counts and shares take in part of that weight.", "The remaining notes are on the crystal's structure and ground state.", "r²SCAN can choose the wrong magnetic order, or give one to a crystal that really has none."], "caution": "The crystal's structure or ground state is in some doubt; see the notes after the results.", "structure": {"cell": {"a": 4.84, "c": 4.57}, "sites": [["Rh", "1a", 0, 0, 0], ["Ru", "1d", "1/3", "2/3", 0.5], ["F", "6l", 0.3438, 0.0057, 0.2476]], "relaxed_in": "r²SCAN", "starting_structure": "a calculated one from the Alexandria database"}, "values": {"filled_shells": {"Rh 4d": {"electrons_per_atom": 7.1, "centre_eV": -2.61, "lower_mark_eV": -7.4, "upper_mark_eV": -0.9}, "Ru 4d": {"electrons_per_atom": 6.0, "centre_eV": -2.48, "lower_mark_eV": -7.5, "upper_mark_eV": -0.2}, "F 2p": {"electrons_per_atom": 5.5, "centre_eV": -5.62, "lower_mark_eV": -7.6, "upper_mark_eV": -3.6}}, "shares_within_0.3_eV_of_the_valence_band_top_percent": {"Ru 4d": 70, "F 2p": 19, "Rh 4d": 9, "the rest": 2}, "shares_within_0.3_eV_of_the_conduction_band_bottom_percent": {"Ru 4d": 67, "F 2p": 17, "Rh 4d": 13, "the rest": 3}, "shares_of_the_highest_filled_state_percent": {"Ru 4d": 68, "F 2p": 22, "Rh 4d": 9, "the rest": 2}, "shares_of_the_lowest_empty_state_percent": {"Ru 4d": 68, "F 2p": 17, "Rh 4d": 13, "the rest": 2}}, "ground_state": {"method": "r²SCAN", "program": "our DFT code", "energy_above_hull_meV_per_atom": 18, "magnetic_order": "antiferromagnetic", "kind_of_order_is_decided_in_this_method": false}, "notes_on_the_results": {"notes": ["The remaining notes are on the crystal's structure and ground state.", "The crystal lies 18 meV per atom above another structure of this formula, one from OQMD in space group R-3.", "The magnetic order is undecided, since the lowest states are too close to rank with confidence.", "The gap depends on the order: in r²SCAN and on the same k-points, another state, with a net moment of 1.0 μB per formula unit, has a gap that is 0.13 eV narrower.", "Without a U, the gap in r²SCAN of a compound with moments on an open d shell can be several times too narrow.", "The ground state leaves out spin–orbit coupling, which is strong on Ru, and can change or remove the moments, and with them the order and any gap."]}, "run_times": {"this_property": ["Our DFT code, r²SCAN single point with density of states (16 atoms, 175 k-points, 1,053-point k-mesh for the density of states, spin-polarised): 68 s on 16 vCPUs (AMD EPYC)."]}}